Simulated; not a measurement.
{"formula": "CaSn2S4", "space_group": "Ama2", "property": "spin–orbit splittings at the band edges", "method": {"name": "r²SCAN with spin–orbit coupling", "program": "dft", "known_error": "In our tests on 11 semiconductors with no atom heavier than tellurium, r²SCAN's split-off energies were typically 5% under the measured ones (in Carrier and Wei, arXiv:cond-mat/0403409), while its gaps are usually too narrow, and its spin splittings have had only one test against measurement (Sakano et al., arXiv:1205.3005)."}, "notes": ["The bands, and so the gap, were made self-consistent with spin–orbit coupling, with no atom moved.", "Coordinates of k are in the reciprocal axes of the conventional cell.", "The remaining notes are on the crystal's structure and ground state.", "The gap in r²SCAN+rVV10 is typically 20 to 30% too narrow, by our tests."], "structure": {"cell": {"a": 9.545, "b": 9.908, "c": 7.206}, "sites": [["Ca", "4a", 0, 0, 0], ["Sn", "4b", 0.25, 0.192, 0.4576], ["Sn", "4b", 0.25, 0.279, 0.9694], ["S", "4b", 0.25, 0.0643, 0.8044], ["S", "4b", 0.25, 0.4686, 0.7623], ["S", "8c", 0.0452, 0.2679, 0.1585]], "relaxed_in": "r²SCAN+rVV10", "starting_structure": "a calculated one from the Open Quantum Materials Database"}, "values": {"r²SCAN_gap_without_the_coupling_eV": 1.55, "r²SCAN_gap_with_the_coupling_eV": 1.54, "valence_top_at": "near k = (0.02, 1, 0)", "conduction_bottom_at": "zone-boundary point k = (0, 0.5, 0.5)", "valence_spin_splitting_meV": 3, "valence_spin_splitting_coefficient_α_eV_Å": 0.12, "conduction_spin_splitting_meV": 0, "conduction_spin_splitting_coefficient_α_eV_Å": 0.06}, "ground_state": {"method": "r²SCAN+rVV10", "program": "dft", "energy_above_hull_meV_per_atom": 81, "magnetic_order": "none"}, "notes_on_the_results": {"notes": ["Without the coupling, neither edge is a threefold level that lies clear of the other bands, so no split-off energy is given.", "Spins at the valence edge: the band's two branches lie 3.4 meV apart. The edge lies 0.014 Å⁻¹ from the zone-boundary point k = (0, 1, 0), where time reversal makes them meet, and under 1 meV higher than the band there. Near that point they part by 2αk, with a linear coefficient α of 0.12 eV Å along [1 0 0] and next to nothing across it. The spins keep mostly to one axis, along [0 1 0]. Their component along it makes up 99% of their squared length, with each direction of k weighted by its splitting squared. Rashba's pattern makes up 42% of the spins' squared length, with the same weights.", "Spins at the conduction edge: the band's two branches lie within 1 meV of each other. Near the zone-boundary point k = (0, 0.5, 0.5) they part by 2αk, with a linear coefficient α of 0.06 eV Å roughly along [0 3 2] and next to nothing across it. The spins keep mostly to one axis, along [1 0 0]. Their component along it makes up 98% of their squared length, with each direction of k weighted by its splitting squared. Rashba's pattern makes up 66% of the spins' squared length, with the same weights."]}, "run_times": {"this_property": ["r²SCAN single point, 2 runs (14 atoms): 7 s (32 k-points) and 22 s (100 k-points) on 4 vCPUs (AMD EPYC).", "r²SCAN single point with band energies, 2 runs (14 atoms, 32 k-points): 11 s (bands at 45 k-points) and 14 s (bands at 56 k-points) on 16 vCPUs (AMD EPYC).", "r²SCAN single point with band energies (14 atoms, 32 k-points, bands at 22 k-points): 20 s on 4 vCPUs (AMD EPYC).", "r²SCAN+SOC single point with band energies (14 atoms, 32 k-points, with a search for the band edges over many further k-points): 55 s on 16 vCPUs (AMD EPYC).", "Together these used 25 vCPU-minutes."]}}